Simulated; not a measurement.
{"formula": "ZrS2", "space_group": "P-3m1", "property": "doping limits", "method": {"name": "r²SCAN+rVV10 supercells of the charged native defects, at one k-point, corrected for their size, and set against HSE06's band edges, with the energies of some that come near setting a limit from a larger supercell of 108 atoms", "program": "VASP 6.6.1, with our DFT code for the band edges and the permittivity, and pydefect 0.10.1 for the correction", "known_error": "Where two crystals' limits differed by 0.75 eV or more, the one with the lower value had reached the higher measured carrier density in 26 of 26 p-type pairs, mostly against three oxides, and 36 of 47 n-type ones, and in wide gaps the limits can be too hopeful by 0.7 eV or more."}, "notes": ["The limits are from vacancies of Zr and S; interstitial Zr and S; the antisites S on Zr and Zr on S. Net charges are in brackets, with any spin. With its electrons paired, each is taken at its usual charges, or, if it has none, at growing charges of both signs, up to one that is too great for it, and beyond 4 only as far as its ions' full charges lead. Unpaired electrons are tried where one of those states has a level for them. A listed state needn't be the defect's stable one anywhere in the gap, and at a high charge may include carriers that the host traps beside it. The supercell has 54 atoms, and its images lie 11.0 Å apart. There, at one mean-value k-point, away from Γ, VASP relaxed 38 defect structures with PBEsol, and then, with r²SCAN+rVV10, each defect's best at each charge that it held. A relaxation stops, often at its first step in the second functional, once it is predicted to gain under 4 meV more in the first or 8 meV in the second, and that gain is counted. One that runs out of steps may have up to 50 meV left. The size correction (after Kumagai and Oba) uses a static permittivity of 6 to 43 by axis.", "A limit is the Fermi level at which the first of these native defects costs nothing, and says nothing of whether a dopant dissolves or is shallow.", "The remaining notes are on the crystal's structure and ground state.", "The gap in r²SCAN+rVV10 is typically 20 to 30% too narrow, by our tests."], "caution": "Some of these results are doubtful; see the notes after them.", "values": {"host_band_gap_eV": 1.68, "p_type_limit_above_valence_band_eV": null, "n_type_limit_below_conduction_band_eV": -0.73, "growth_for_these_limits": "the best for each doping"}, "structure": {"cell": {"a": 3.674, "c": 5.862}, "sites": [["Zr", "1a", 0, 0, 0], ["S", "2d", "1/3", "2/3", 0.2461]], "relaxed_in": "r²SCAN+rVV10", "starting_structure": "a calculated one from the Materials Project"}, "ground_state": {"method": "r²SCAN+rVV10", "program": "our DFT code", "energy_above_hull_meV_per_atom": 0, "magnetic_order": "none"}, "notes_on_the_results": {"notes": ["Aligned by the mean electrostatic potential, HSE06's valence-band top lies 0.31 eV below r²SCAN+rVV10's, and its conduction-band bottom 0.20 eV above r²SCAN+rVV10's, whose gap is 1.17 eV with the supercell's settings. The chemical potentials are bounded by the crystal's competing phases, calculated in our DFT code with r²SCAN+rVV10 at 0 K. Any lower form of its own formula is ignored.", "With r²SCAN+rVV10, VASP also relaxed the defects that come within 0.2 eV of setting the n-type limit in a larger supercell, of 108 atoms whose images lie 14.0 Å apart, and corrected them likewise. That changed their energies by −0.68 eV for the Zr vacancy (4−). The results include those changes, while the structures and the other defects' energies are the first cell's. The first cell alone gave an n-type limit of −0.90 eV. In our tests, doubling the cell once more moved such defects' pinning levels by 0.03 eV on average, either way, and by 0.16 at most.", "p-type limit: not settled, since the whole cell rearranged around one form of Zr on S (6+), which might pin first. The structures that did settle put it at 0.92 eV or more, counted from the valence-band top into the gap. With the Fermi level at that value, interstitial Zr (4+) costs nothing. This is with chemical potentials, counted from the elements at 0 K, of −4.65 eV for Zr and −0.37 eV for S, in equilibrium with solid ZrS₃ from the Materials Project.", "In that growth, with the Fermi level at the valence-band top, the formation energies, in the order in which the donors would pin it, are −3.68 eV for interstitial Zr (4+), −2.02 eV for interstitial Zr (3+, spin 1/2), −1.83 eV for Zr on S (6+), −0.88 eV for Zr on S (5+, spin 1/2), 0.63 eV for the S vacancy (2+), 2.02 eV for the S vacancy (+, spin 1/2) and 4.36 eV for Zr on S (2+). For a lower form of Zr on S (2+) and Zr on S (4+) there is only a rough estimate from PBEsol, by which each would pin the Fermi level later. Interstitial Zr (4+) has 6 S at 2.56 Å.", "n-type limit: −0.73 eV, counted from the conduction-band bottom into the gap, and so inside the band. Only with the Fermi level there would the Zr vacancy (4−) cost nothing. This is in the growth that favours n-type doping most, with chemical potentials, counted from the elements at 0 K, of −2.79 eV for Zr and −1.30 eV for S, in equilibrium with solid Zr₅S₈ (structure by analogy). The limit depends on how stable solid Zr₅S₈ really is, for which only a predicted structure was used.", "In that growth, with the Fermi level at the conduction-band bottom, the formation energies, in the order in which the acceptors would pin it, are 2.93 eV for the Zr vacancy (4−), 2.36 eV for interstitial S (2−), 4.30 eV for the Zr vacancy (3−, spin 1/2), 5.02 eV for the Zr vacancy (2−, spin 1), 3.08 eV for interstitial S (−, spin 1/2) and 6.06 eV for the Zr vacancy (−, spin 3/2). Around the Zr vacancy (4−), its 6 nearest S (at first 2.57 Å away) move about 0.1 Å outwards.", "S on Zr (2+) and S on Zr (+) are left out, since each doesn't hold that charge here, and takes electrons from the valence band or from distant atoms. Zr on S (3+), the S vacancy (2−), the S vacancy (−), S on Zr (2−), S on Zr (−), Zr on S (2−) and Zr on S (−) are left out, since each doesn't hold that charge here, and gives electrons to the conduction band or to distant atoms. Whether a defect holds a charge was tested only in PBEsol or r²SCAN, so a state that is left out might be held with the Fermi level between r²SCAN's band edge and HSE06's. The n-type limit lies beyond r²SCAN's own band edge, so such a state could pin the Fermi level sooner. A hole or an electron in a wide orbital that is made of a band's own states is taken to move with that band's edge from r²SCAN to HSE06. The formation energies above include that change, which is 0.20 eV for the S vacancy (+, spin 1/2), 0.20 eV for interstitial Zr (3+, spin 1/2) and 0.40 eV for Zr on S (2+). Far inside a band, a charge state that wasn't calculated can form first. So may one that the defect doesn't hold at the band's edge. Such a limit can therefore be too hopeful, by up to about 1 eV."]}, "run_times": {"this_property": ["Our DFT code, r²SCAN single point, 2 runs (3 atoms): 5 s (144 k-points) and 6 s (700 k-points) on 4 vCPUs (AMD EPYC).", "Our DFT code, r²SCAN single point with band energies, 3 runs (3 atoms): from 3 s (144 k-points, bands at 41 k-points) to 6 s (144 k-points, bands at 127 k-points) on 4 vCPUs (AMD EPYC), summing to 13 s.", "Our DFT code, HSE06 single point with band energies (3 atoms, 288 k-points, bands at 3 k-points): 21 s on 16 vCPUs (AMD EPYC).", "Our DFT code, r²SCAN DFPT Γ-point phonons, permittivity and Born charges with their ground state (3 atoms, 288 k-points, 288-point k-mesh for the density and further k-points of its own for the field's response): 17 s on 4 vCPUs (AMD EPYC).", "pydefect, finite-size charge corrections, 54 runs: 2 to 4 s each on 4 vCPUs, summing to 1.9 min.", "Its runs, timed or not, include those on the perfect crystal, and any on an element, but not those behind its hull of competing phases."]}}